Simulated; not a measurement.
{"formula": "Cs2NaNpCl6", "space_group": "I4/m", "property": "effective masses", "method": {"name": "r²SCAN+rVV10 without spin–orbit coupling or phonons, as the bare bands' conductivity masses, averaged over each edge's carriers at 300 K", "program": "The DFT code and BoltzTraP2 26.3.1"}, "notes": ["A carrier's mass is the harmonic mean over directions.", "The distance to the next band is the least at one k-point, among the states within 0.1 eV of the edge.", "The masses are averaged over magnetic domains.", "A density-of-states mass is that of one band with both spins which would hold as many carriers.", "The moments are held in their order, which a real crystal may have lost at 300 K. Another order, even of nearly the same energy, can halve or double a heavy mass.", "Values are capped at 50 mₑ. A heavier mass is only rough, and the interpolation's noise can make it far too light.", "In reality an actinide's 5f bands are much changed by spin–orbit coupling and by correlation, which are left out, so the figures for any edge that is made of them are only a rough guide.", "Coordinates of k are in the reciprocal axes of the conventional cell.", "The remaining notes are on the crystal's structure and ground state.", "A partly filled 5f shell has several states in r²SCAN, and a calculation can end in one that is up to 0.1 eV per atom above the lowest, with another gap and another ranking of the magnetic orders.", "The ground state's moments on neptunium are the spins alone, without the orbital moments that spin–orbit coupling brings. The real moments on neptunium, and their order, may be quite different, or they may vanish.", "r²SCAN puts the filled 5f levels of neptunium too high and the empty ones too low, so the real gap may be much wider than r²SCAN's, as it was by 1.5 to 2 eV in our tests of three dioxides.", "With spin–orbit coupling a gap in r²SCAN+rVV10 is usually too narrow, so it needn't be nearer the real one than the gap without.", "r²SCAN+rVV10 can choose the wrong magnetic order, or give one to a crystal that really has none."], "caution": "Some of these results are doubtful; see the notes after them.", "structure": {"cell": {"a": 7.614, "c": 10.902}, "sites": [["Cs", "4d", 0, 0.5, 0.25], ["Na", "2a", 0, 0, 0], ["Np", "2b", 0, 0, 0.5], ["Cl", "4e", 0, 0, 0.2502], ["Cl", "8h", 0.2182, 0.2806, 0]], "relaxed_in": "r²SCAN+rVV10", "starting_structure": "a calculated one from the Open Quantum Materials Database"}, "values": {"electron_mass_mₑ": "over 50", "electron_masses_by_direction_mₑ": {"in the ab plane": "over 50", "along c": "over 50"}, "electron_density_of_states_mass_mₑ": 16, "effective_density_of_conduction_states_at_300_K_per_cm3": 1.7e+21, "conduction_bottom_at": "zone-boundary point k = (0.5, 0, 0.5)", "distance_to_the_next_conduction_band_of_its_spin_eV": 0.09, "distance_to_the_conduction_bottom_of_the_other_spin_eV": 0.76, "hole_mass_mₑ": 31, "hole_masses_by_direction_mₑ": {"in the ab plane": 32, "along c": 29}, "hole_density_of_states_mass_mₑ": 12, "effective_density_of_valence_states_at_300_K_per_cm3": 1.1e+21, "valence_top_at": "Γ", "distance_to_the_next_valence_band_of_its_spin_eV": 0.1, "distance_to_the_valence_top_of_the_other_spin_eV": "over 3"}, "ground_state": {"method": "r²SCAN+rVV10", "program": "dft", "energy_above_hull_meV_per_atom": 3, "magnetic_order": "ferromagnetic", "kind_of_order_is_decided_in_this_method": false}, "notes_on_the_results": {"notes": ["Electrons, whose edge lies at the zone-boundary point k = (0.5, 0, 0.5): 340 mₑ in the ab plane and 240 along c, with a harmonic mean of 300. Their density-of-states mass, that of one band with both spins which would hold as many carriers as all their valleys do, is 16.3 mₑ. At the edge's own wavevector, the next band of its spin lies 0.21 eV higher. Among the states within 0.1 eV of the edge, that vertical distance falls to about 0.09 eV. The other spin's edge lies about 0.76 eV higher.", "Holes, whose edge lies at Γ: 32.2 mₑ in the ab plane and 28.7 along c, with a harmonic mean of 31.0. Their density-of-states mass, that of one band with both spins which would hold as many carriers as all their valleys do, is 12.2 mₑ. At the edge's own wavevector, the next band of its spin lies 0.16 eV lower. Among the states within 0.1 eV of the edge, that vertical distance falls to about 0.10 eV. The other spin's edge lies about 3.01 eV lower.", "The gap of these bands, 1.85 eV, is well under HSE06's, 3.75, so their edges may be other states than the real ones, or have other shapes.", "The remaining notes are on the crystal's structure and ground state.", "The magnetic order is undecided, since the lowest states are too close to rank with confidence.", "A distortion to a lower symmetry strains the crystal by up to 0.9% and shifts atoms by up to 0.06 Å, which is averaged out in the structure that is given."], "on_the_method": {"known_error": "We have no test on magnets or on bands as narrow as its electrons' and holes', whose masses depend strongly on the functional, and whose real carriers often hop as small polarons."}}, "run_times": {"this_property": ["r²SCAN+rVV10 single point with band energies, 4 runs (10 atoms, 5×5×5 k-mesh, spin-polarised): from 91 s (bands at 106 k-points) to 2.4 min (bands at 320 k-points) on 16 vCPUs (Intel Xeon), summing to 7.2 min.", "BoltzTraP2, band interpolation and Boltzmann transport (10 atoms, 7 bands, 138 irreducible k-points): 4 s on 4 vCPUs (Intel Xeon).", "Together these used 1.9 vCPU-hours."]}}